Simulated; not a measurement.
{"formula": "Ti4WIr5", "space_group": "P4/mmm", "property": "plasma frequency and Fermi velocity", "method": {"name": "r²SCAN", "program": "The DFT code and BoltzTraP2 26.3.1", "known_error": "In our tests on 28 metals, its plasma frequencies missed the measured ones by 13% in the median and were mostly too high, most of all in the magnets Fe and FeSn, at 1.7 and 2.6 times the measured."}, "notes": ["BoltzTraP2 interpolated the bands from 162 irreducible k-points. The sums over the Fermi surface are at 300 K, without spin–orbit coupling. The plasma frequency is Drude's, unscreened. All electrons are taken to have one mean free path λ, which isn't calculated. Correlations that make electrons heavier are left out."], "structure": {"cell": {"a": 2.875, "c": 17.977}, "sites": [["Ti", "2g", 0, 0, 0.2049], ["Ti", "2g", 0, 0, 0.4017], ["W", "1a", 0, 0, 0], ["Ir", "1d", 0.5, 0.5, 0.5], ["Ir", "2h", 0.5, 0.5, 0.1039], ["Ir", "2h", 0.5, 0.5, 0.3036]], "relaxed_in": "r²SCAN", "starting_structure": "a calculated one from the Alexandria database"}, "values": {"plasma_frequency_eV": 5.38, "rms_fermi_velocity_1e5_m_per_s": 4.56, "resistivity_times_mean_free_path_1e-16_ohm_m2": 8.73, "lowest_plasma_frequency_eV": 4.93, "highest_plasma_frequency_eV": 5.59, "resistivity_times_mean_free_path_along_best_axis_1e-16_ohm_m2": 7.73, "resistivity_times_mean_free_path_along_worst_axis_1e-16_ohm_m2": 11.8}, "ground_state": {"method": "r²SCAN", "program": "dft", "energy_above_hull_meV_per_atom": 71, "magnetic_order": "none"}, "notes_on_the_results": {"notes": ["The plasma frequency is 5.59 eV in the ab plane and 4.93 along c, with a root mean square of 5.38. On their own k-mesh, these sums have 0.79 states per eV and atom at the Fermi level.", "The resistivity times λ is 7.73 × 10⁻¹⁶ Ω m² in the ab plane and 11.8 along c, with a harmonic mean of 8.73."]}, "run_times": {"this_property": ["r²SCAN single point with band energies (10 atoms, 392 k-points, bands at 70 k-points): 21 s on 4 vCPUs (AMD EPYC).", "r²SCAN single point with band energies, 2 runs (10 atoms, 392 k-points): 12 s (bands at 162 k-points) and 17 s (bands at 320 k-points) on 16 vCPUs (AMD EPYC).", "BoltzTraP2, band interpolation and Boltzmann transport, 2 runs (10 atoms, 16 bands): 14 s (70 irreducible k-points) and 16 s (162 irreducible k-points) on 4 vCPUs (AMD EPYC).", "Together these used 11 vCPU-minutes."]}}